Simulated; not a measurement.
{"formula": "CuGaSe2", "space_group": "I-42d", "property": "each d shell's own U and V, and the gap and moments with them", "method": {"name": "linear response for U and V in r²SCAN, starting from the crystal as relaxed in r²SCAN", "program": "dft", "settings": {"element": "Cu"}, "run_in": "r²SCAN+U+V", "as_run": ["Linear response in the DFT code, in r²SCAN, gives this crystal no U. Cu has a full d shell, with every orbital at least 97% filled, and a full shell barely responds to a shift of its levels, so that a U from it would mean nothing."], "in_general": "U, the repulsion within a d shell, and V, that with the ligands' p shells, come from their occupations' response to shifted levels, self-consistently in r²SCAN, on the ground state's structure and magnetic order. A U belongs to its functional and orbitals, here the 2+ ions'. Gaps missed measured ones by 0.4 eV on average in chlorides, bromides and chalcogenides, and 1 in oxides. MnF₂'s is over 3 eV too narrow. The DFT code calculates the states, their responses and each U and V. Our own scripts take means, gaps and orbitals' shares from its outputs, and the middle of any V that it gives only as a range."}, "values": {"mean_U_by_linear_response_in_r²SCAN_in_eV": null, "mean_V_to_the_ligands_by_linear_response_in_r²SCAN_in_eV": null, "band_gap_by_r²SCAN+U+V_in_eV": null, "band_gap_by_r²SCAN+U_with_its_own_U_and_no_V_in_eV": null, "largest_moment_of_an_atom_by_r²SCAN+U+V_in_μB": null}, "structure": {"cell": {"a": 5.608, "c": 11.097}, "sites": [["Cu", "4a", 0, 0, 0], ["Ga", "4b", 0, 0, 0.5], ["Se", "8d", 0.2464, 0.25, 0.125]], "relaxed_in": "r²SCAN", "starting_structure": "a measured one from the Crystallography Open Database"}, "notes_on_the_results": {"notes": ["Linear response in the DFT code, in r²SCAN, gives this crystal no U. Cu has a full d shell, with every orbital at least 97% filled, and a full shell barely responds to a shift of its levels, so that a U from it would mean nothing."]}, "run_times": {"this_calculation": ["r²SCAN+U+V ground state (8 atoms, 2×2×2 k-mesh): 2 s on 16 vCPUs (Intel Xeon)."]}}